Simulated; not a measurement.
{"formula": "Cs2RuBr5Cl", "space_group": "I4mm", "property": "electric field gradients and quadrupole couplings", "method": {"name": "r²SCAN+rVV10", "program": "dft", "known_error": "In our tests on 74 crystals, none a known magnet or with a U, 83 quadrupole couplings lay typically 10% from the measured ones, but small ones can be far off, and in four salts with nearly degenerate d orbitals Fe's Mössbauer splittings were mostly 1.6 to 3 times too large."}, "notes": ["The gradients are for atoms at rest. Vzz is the tensor's principal value of largest size. A coupling is the size of eQVzz/h, for the isotope's tabulated quadrupole moment Q (Stone, IAEA, INDC(NDS)-0833, 2021). A site's number counts its element's sites in the structure's order.", "The gradients are those of the magnetic state, whose order, uneven filling of the orbitals or slight distortion can give a site a gradient or an asymmetry that the structure's symmetry forbids. Where it makes a site's atoms differ, the largest is given. An NQR line leaves out the hyperfine field of that order, which would split it.", "The remaining notes are on the crystal's structure and ground state.", "Without a U, the gap in r²SCAN+rVV10 of a compound with moments on an open d shell can be several times too narrow.", "r²SCAN+rVV10 can choose the wrong magnetic order, or give one to a crystal that really has none."], "caution": "The crystal's structure or ground state is in some doubt; see the notes after the results.", "structure": {"cell": {"a": 7.527, "c": 10.282}, "sites": [["Cs", "4b", 0, 0.5, 0], ["Ru", "2a", 0, 0, 0.2492], ["Br", "2a", 0, 0, 0.4892], ["Br", "8c", 0.2362, 0.2362, 0.2499], ["Cl", "2a", 0, 0, 0.0234]], "relaxed_in": "r²SCAN+rVV10", "starting_structure": "a calculated one from the Alexandria database"}, "values": {"sites": {"Cs": {"Vzz_1e21_V_per_m2": -2.18, "asymmetry": 0.39, "isotope": "133Cs", "quadrupole_coupling_size_MHz": 0.18, "highest_NQR_line_MHz": 0.038}, "Ru": {"Vzz_1e21_V_per_m2": 19.6, "asymmetry": 0.0, "isotope": "101Ru", "quadrupole_coupling_size_MHz": 218, "highest_NQR_line_MHz": 65.5}, "Br1": {"Vzz_1e21_V_per_m2": 36.0, "asymmetry": 0.0, "isotope": "79Br", "quadrupole_coupling_size_MHz": 268, "highest_NQR_line_MHz": 134}, "Br2": {"Vzz_1e21_V_per_m2": 38.5, "asymmetry": 0.28, "isotope": "79Br", "quadrupole_coupling_size_MHz": 287, "highest_NQR_line_MHz": 145}, "Cl": {"Vzz_1e21_V_per_m2": 16.2, "asymmetry": 0.0, "Vzz_axis": "along c (towards a neighbouring Ru)", "isotope": "35Cl", "quadrupole_coupling_size_MHz": 31.9, "highest_NQR_line_MHz": 16.0}}}, "ground_state": {"method": "r²SCAN+rVV10", "program": "dft", "energy_above_hull_meV_per_atom": 3, "magnetic_order": "antiferromagnetic"}, "notes_on_the_results": {"notes": ["By Löwdin's projections, Cl's p orbital along the axis of Vzz holds 1.61 electrons, and the two across it 1.85 each on average. These counts move charge from anions to cations, so they compare only between sites with like neighbours, and to about 0.03 electron. In our tests such counts followed large changes of a gradient, but not always those of about 10%.", "The remaining notes are on the crystal's structure and ground state.", "The ground state leaves out spin–orbit coupling, which is strong on Ru, and can change or remove the moments, and with them the order and any gap."]}, "run_times": {"this_property": ["r²SCAN+rVV10 single point with electric field gradients (18 atoms, 64 k-points, spin-polarised): 31 s on 16 vCPUs (Intel Xeon).", "r²SCAN+rVV10 single point (18 atoms, 64 k-points, spin-polarised): 74 s on 16 vCPUs (Intel Xeon).", "Together these used 28 vCPU-minutes."]}}